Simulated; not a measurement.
{"formula": "Ba2NpO3N", "space_group": "Immm", "property": "effective masses", "method": {"name": "r²SCAN without spin–orbit coupling or phonons, as the bare bands' conductivity masses, averaged over each edge's carriers at 300 K", "program": "The DFT code and BoltzTraP2 26.3.1"}, "notes": ["A carrier's mass is the harmonic mean over directions.", "The distance to the next band is the least at one k-point, among the states within 0.1 eV of the edge.", "The masses are averaged over magnetic domains.", "The moments are held in their order, which a real crystal may have lost at 300 K. Another order, even of nearly the same energy, can halve or double a heavy mass.", "Values are capped at 50 mₑ. A heavier mass is only rough, and the interpolation's noise can make it far too light.", "In reality an actinide's 5f bands are much changed by spin–orbit coupling and by correlation, which are left out, so the figures for any edge that is made of them are only a rough guide.", "The remaining notes are on the crystal's structure and ground state.", "A partly filled 5f shell has several states in r²SCAN, and a calculation can end in one that is up to 0.1 eV per atom above the lowest, with another gap and another ranking of the magnetic orders.", "The ground state's moments on neptunium are the spins alone, without the orbital moments that spin–orbit coupling brings. The real moments on neptunium, and their order, may be quite different, or they may vanish.", "r²SCAN puts the filled 5f levels of neptunium too high and the empty ones too low, so the real gap may be much wider than r²SCAN's, as it was by 1.5 to 2 eV in our tests of three dioxides.", "With spin–orbit coupling a gap in r²SCAN is usually too narrow, so it needn't be nearer the real one than the gap without.", "r²SCAN can choose the wrong magnetic order, or give one to a crystal that really has none."], "caution": "Some of these results are doubtful; see the notes after them.", "values": {"electron_mass_mₑ": 5.9, "electron_masses_by_direction_mₑ": {"along b": 3.4, "along a": 5.1, "along c": "over 50"}, "electron_density_of_states_mass_mₑ": 7.5, "effective_density_of_conduction_states_at_300_K_per_cm3": 5.1e+20, "distance_to_the_next_conduction_band_of_its_spin_eV": 0.01, "hole_mass_mₑ": 3.6, "hole_masses_by_direction_mₑ": {"along b": 1.4, "along c": 9.2, "along a": "over 50"}, "hole_density_of_states_mass_mₑ": 5.0, "effective_density_of_valence_states_at_300_K_per_cm3": 2.8e+20, "distance_to_the_next_valence_band_of_its_spin_eV": 0.62}, "structure": {"cell": {"a": 4.234, "b": 4.449, "c": 13.597}, "sites": [["Ba", "4i", 0, 0, 0.3526], ["Np", "2a", 0, 0, 0], ["O", "2d", 0.5, 0, 0.5], ["O", "4i", 0, 0, 0.1616], ["N", "2b", 0, 0.5, 0.5]], "relaxed_in": "r²SCAN", "starting_structure": "a calculated one from the Alexandria database"}, "ground_state": {"method": "r²SCAN", "program": "dft", "energy_above_hull_meV_per_atom": 11, "magnetic_order": "antiferromagnetic"}, "notes_on_the_results": {"notes": ["Electrons: 3.36 mₑ along b, 5.11 along a and 56 along c, with a harmonic mean of 5.87. Their density-of-states mass, with all bands and valleys, is 7.49 mₑ. At the edge's own wavevector, the next band of its spin lies 0.06 eV higher. Among the states within 0.1 eV of the edge, that vertical distance falls to about 0.01 eV.", "Holes: 1.40 mₑ along b, 9.24 along c and 50 along a, with a harmonic mean of 3.56. Their density-of-states mass, with all bands and valleys, is 4.95 mₑ. At the edge's own wavevector, the next band of its spin lies 0.71 eV lower. Among the states within 0.1 eV of the edge, that vertical distance falls to about 0.62 eV.", "The gap of these bands, 0.82 eV, is well under HSE06's, 2.60, so their edges may be other states than the real ones, or have other shapes.", "The magnetic cell is twice as large as the crystal's primitive cell. That folds the bands, so the next band can be the same one, brought from another wavevector.", "The remaining notes are on the crystal's structure and ground state.", "In its magnetic order, a distortion shifts atoms by up to 0.04 Å, which is averaged out in the structure that is given."], "on_the_method": {"known_error": "We have no test on magnets or on bands as narrow as its electrons' and holes', whose masses depend strongly on the functional, and whose real carriers often hop as small polarons."}}, "run_times": {"this_property": ["r²SCAN single point with band energies, 5 runs (14 atoms, 144 k-points, spin-polarised): from 34 s (bands at 258 k-points) to 96 s (bands at 320 k-points) on 16 vCPUs, summing to 4.6 min.", "BoltzTraP2, band interpolation and Boltzmann transport (14 atoms, 12 bands, 565 irreducible k-points): 7 s on 4 vCPUs (Intel Xeon).", "Together these used 75 vCPU-minutes."]}}